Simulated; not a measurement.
{"material": "amorphous Ge₀.₅Si₀.₅O₁.₂₂N₀.₅₂ on 4H-SiC", "family": "amorphous insulators on GaN and silicon carbide", "design": {"channel": "4H-SiC", "host": "Si", "guest": "Ge", "share": 0.5, "nitrogen": 0.3}, "what": "one periodic stack of amorphous Ge₀.₅Si₀.₅O₁.₂₂N₀.₅₂ and 4H-SiC(0001), with two interfaces", "formula": "C120Ge20H24N24O56Si140", "method": "Quenched from the melt with the learned potential PET-MAD, and partly relaxed in r²SCAN with the channel's inner planes held. The barriers use this stack's line-up, HSE06 edges for the channel, and dielectric-dependent PBE0 edges for the vibrating glass. The channel is two mirrored halves, whose backs are capped with hydrogen and face each other across a gap.", "check_against_measurements": {"summary": "Barriers for holes were compared with 18 photoemission values from three groups, mostly of simple oxides on GaN. A change of insulator within one group's values was 0.63 eV off, against 1.03 eV for predicting no change, but among the metal oxides alone it was hardly better than predicting no change. Barriers for electrons failed the same check (1.6 eV off, no better than no change), and oxynitrides, the interface's own dipole and the other properties are unchecked.", "properties": {"barrier for holes": {"bar": "missed, with an error in a change of 0.63 eV, where 0.5 was allowed and predicting no change gives 1.03", "least_change_taken_as_resolved": "0.65 eV"}}, "failed": {"barrier for electrons": "an error in a change of 1.63 eV, against a bar of 0.50 and 1.60 for predicting no change"}}, "known_limit": "Against 12 measured cases on GaN and SiC, ten of this method's conduction edges were within about 0.8 eV, as often high as low. MgO's was about 3 eV too low, and that of an oxide of Al and Ti 1.5 eV too high. So a change in the barrier for electrons between insulators was no better than predicting none.", "caveats": ["By our own rule, a cell is partly crystallised if its cations' strongest Bragg peak is over half a perfect crystal's. Glassy ones have 0.15 to 0.4 of it, and some lie between.", "The hybrid's gaps of these glasses can miss those of real films by about 2 eV either way. Silica's is 9.9 eV against a measured 8.9 (Afanas'ev and Stesmans, 2000), and MgO's barriers on GaN are 2.3 eV for holes and 0.1 for electrons, against a measured 1.2 and 2.8 (Supardan and colleagues, 2019)."], "against_photoemission": "This very pair wasn't compared. In the check's SiO₂ on 4H-SiC, the insulator's conduction edge over the channel's valence edge is 0.13 eV above one group's measured value, and the barrier for holes is 0.88 eV above one group's measured value. Nitrogen moves the valence edge, and this design may miss by another amount.", "quench_ps": 13.8, "partly_crystallised": false, "strongest_bragg_peak_of_the_cations": 0.21, "barriers_ev": {"electrons": 1.399, "holes": 0.888}, "r2scan_gap_at_one_k_point_ev": 1.63, "largest_force_left_ev_angstrom": 0.034, "structure_from_learned_potential": {"lattice_angstrom": [[9.228, 5.328, 0.0], [-9.228, 5.328, 0.0], [0.0, 0.0, 46.484]], "sites_fractional": [["Si", 0.9954, 0.5023, 0.5895], ["Si", 0.1632, 0.8342, 0.5898], ["Si", 0.9993, 0.9994, 0.5888], ["Si", 0.1582, 0.3296, 0.5888], ["Si", 0.3287, 0.6625, 0.5899], ["Si", 0.3326, 0.1678, 0.5886], ["Si", 0.4891, 0.4969, 0.5901], ["Si", 0.6629, 0.8345, 0.5905], ["Si", 0.4979, 0.9993, 0.5888], ["Si", 0.6637, 0.3337, 0.5892], ["Si", 0.8235, 0.6643, 0.5906], ["Si", 0.8305, 0.1655, 0.5891], ["C", 0.1646, 0.6678, 0.5769], ["C", 0.331, 0.9995, 0.5756], ["C", 0.1648, 0.1663, 0.5755], ["C", 0.3256, 0.4965, 0.5752], ["C", 0.496, 0.8313, 0.5766], ["C", 0.498, 0.335, 0.5761], ["C", 0.6586, 0.6656, 0.5771], ["C", 0.8313, 0.9991, 0.5764], ["C", 0.6654, 0.167, 0.5757], ["C", 0.8288, 0.5007, 0.5764], ["C", 0.9941, 0.8297, 0.5764], ["C", 0.9941, 0.3331, 0.5761], ["Si", 0.1666, 0.6671, 0.5357], ["Si", 0.3329, 0.9997, 0.5352], ["Si", 0.1667, 0.1668, 0.5351], ["Si", 0.3321, 0.4993, 0.5351], ["Si", 0.4991, 0.8326, 0.5356], ["Si", 0.4996, 0.3338, 0.5354], ["Si", 0.6651, 0.6665, 0.5359], ["Si", 0.8329, 0.9996, 0.5355], ["Si", 0.6667, 0.1669, 0.5352], ["Si", 0.8324, 0.5002, 0.5355], ["Si", 0.9987, 0.8324, 0.5356], ["Si", 0.9988, 0.3333, 0.5353], ["C", 0.1667, 0.5, 0.522], ["C", 0.3333, 0.8333, 0.522], ["C", 0.1667, 1.0, 0.522], ["C", 0.3333, 0.3333, 0.522], ["C", 0.5, 0.6667, 0.522], ["C", 0.5, 0.1667, 0.522], ["C", 0.6667, 0.5, 0.522], ["C", 0.8333, 0.8333, 0.522], ["C", 0.6667, 1.0, 0.522], ["C", 0.8333, 0.3333, 0.522], ["C", 0.0, 0.6667, 0.522], ["C", 0.0, 0.1667, 0.522], ["Si", 0.1667, 0.5, 0.4812], ["Si", 0.3333, 0.8333, 0.4812], ["Si", 0.1667, 1.0, 0.4812], ["Si", 0.3333, 0.3333, 0.4812], ["Si", 0.5, 0.6667, 0.4812], ["Si", 0.5, 0.1667, 0.4812], ["Si", 0.6667, 0.5, 0.4812], ["Si", 0.8333, 0.8333, 0.4812], ["Si", 0.6667, 1.0, 0.4812], ["Si", 0.8333, 0.3333, 0.4812], ["Si", 0.0, 0.6667, 0.4812], ["Si", 0.0, 0.1667, 0.4812], ["C", 0.1667, 0.6667, 0.4676], ["C", 0.3333, 0.0, 0.4676], ["C", 0.1667, 0.1667, 0.4676], ["C", 0.3333, 0.5, 0.4676], ["C", 0.5, 0.8333, 0.4676], ["C", 0.5, 0.3333, 0.4676], ["C", 0.6667, 0.6667, 0.4676], ["C", 0.8333, 0.0, 0.4676], ["C", 0.6667, 0.1667, 0.4676], ["C", 0.8333, 0.5, 0.4676], ["C", 0.0, 0.8333, 0.4676], ["C", 0.0, 0.3333, 0.4676], ["Si", 0.1667, 0.6667, 0.427], ["Si", 0.3333, 0.0, 0.427], ["Si", 0.1667, 0.1667, 0.427], ["Si", 0.3333, 0.5, 0.427], ["Si", 0.5, 0.8333, 0.427], ["Si", 0.5, 0.3333, 0.427], ["Si", 0.6667, 0.6667, 0.427], ["Si", 0.8333, 0.0, 0.427], ["Si", 0.6667, 0.1667, 0.427], ["Si", 0.8333, 0.5, 0.427], ["Si", 0.0, 0.8333, 0.427], ["Si", 0.0, 0.3333, 0.427], ["C", 1.0, 0.5, 0.4136], ["C", 0.1667, 0.8333, 0.4136], ["C", 0.0, 0.0, 0.4136], ["C", 0.1667, 0.3333, 0.4136], ["C", 0.3333, 0.6667, 0.4136], ["C", 0.3333, 0.1667, 0.4136], ["C", 0.5, 0.5, 0.4136], ["C", 0.6667, 0.8333, 0.4136], ["C", 0.5, 1.0, 0.4136], ["C", 0.6667, 0.3333, 0.4136], ["C", 0.8333, 0.6667, 0.4136], ["C", 0.8333, 0.1667, 0.4136], ["Si", 1.0, 0.5, 0.3729], ["Si", 0.1667, 0.8333, 0.3729], ["Si", 0.0, 0.0, 0.3729], ["Si", 0.1667, 0.3333, 0.3729], ["Si", 0.3333, 0.6667, 0.3729], ["Si", 0.3333, 0.1667, 0.3729], ["Si", 0.5, 0.5, 0.3729], ["Si", 0.6667, 0.8333, 0.3729], ["Si", 0.5, 1.0, 0.3729], ["Si", 0.6667, 0.3333, 0.3729], ["Si", 0.8333, 0.6667, 0.3729], ["Si", 0.8333, 0.1667, 0.3729], ["C", 0.1667, 0.6667, 0.3593], ["C", 0.3333, 0.0, 0.3593], ["C", 0.1667, 0.1667, 0.3593], ["C", 0.3333, 0.5, 0.3593], ["C", 0.5, 0.8333, 0.3593], ["C", 0.5, 0.3333, 0.3593], ["C", 0.6667, 0.6667, 0.3593], ["C", 0.8333, 0.0, 0.3593], ["C", 0.6667, 0.1667, 0.3593], ["C", 0.8333, 0.5, 0.3593], ["C", 0.0, 0.8333, 0.3593], ["C", 0.0, 0.3333, 0.3593], ["H", 0.1667, 0.6667, 0.3363], ["H", 0.3333, 0.0, 0.3363], ["H", 0.1667, 0.1667, 0.3363], ["H", 0.3333, 0.5, 0.3363], ["H", 0.5, 0.8333, 0.3363], ["H", 0.5, 0.3333, 0.3363], ["H", 0.6667, 0.6667, 0.3363], ["H", 0.8333, 0.0, 0.3363], ["H", 0.6667, 0.1667, 0.3363], ["H", 0.8333, 0.5, 0.3363], ["H", 0.0, 0.8333, 0.3363], ["H", 0.0, 0.3333, 0.3363], ["Si", 0.008, 0.5058, 0.9992], ["Si", 0.1684, 0.8321, 0.0001], ["Si", 0.0035, 0.0035, 0.9994], ["Si", 0.1706, 0.3323, 0.9994], ["Si", 0.3379, 0.6728, 0.9979], ["Si", 0.3337, 0.1659, 0.0013], ["Si", 0.5071, 0.5055, 0.9998], ["Si", 0.6669, 0.8371, 0.0009], ["Si", 0.504, 0.0034, 0.0015], ["Si", 0.6682, 0.3352, 0.0023], ["Si", 0.8357, 0.6745, 0.0001], ["Si", 0.8343, 0.1683, 0.0009], ["C", 0.1711, 0.6684, 0.0138], ["C", 0.3359, 0.0001, 0.0139], ["C", 0.1679, 0.1675, 0.0143], ["C", 0.3363, 0.5036, 0.0116], ["C", 0.5009, 0.8355, 0.0136], ["C", 0.5009, 0.3356, 0.0137], ["C", 0.6692, 0.6712, 0.0143], ["C", 0.8365, 0.0025, 0.0134], ["C", 0.6689, 0.1682, 0.0152], ["C", 0.8379, 0.5053, 0.0122], ["C", 0.0039, 0.8373, 0.0133], ["C", 0.0034, 0.3358, 0.0123], ["Si", 0.1677, 0.6669, 0.0541], ["Si", 0.3336, 0.9997, 0.0545], ["Si", 0.1664, 0.1664, 0.0544], ["Si", 0.3336, 0.5009, 0.0533], ["Si", 0.4996, 0.8332, 0.0543], ["Si", 0.4998, 0.3338, 0.0543], ["Si", 0.667, 0.6674, 0.0544], ["Si", 0.8342, 0.0003, 0.0542], ["Si", 0.6667, 0.1664, 0.0551], ["Si", 0.8347, 0.5015, 0.0538], ["Si", 0.0008, 0.8342, 0.054], ["Si", 0.0009, 0.334, 0.0538], ["C", 0.1667, 0.5, 0.0676], ["C", 0.3333, 0.8333, 0.0676], ["C", 0.1667, 1.0, 0.0676], ["C", 0.3333, 0.3333, 0.0676], ["C", 0.5, 0.6667, 0.0676], ["C", 0.5, 0.1667, 0.0676], ["C", 0.6667, 0.5, 0.0676], ["C", 0.8333, 0.8333, 0.0676], ["C", 0.6667, 1.0, 0.0676], ["C", 0.8333, 0.3333, 0.0676], ["C", 0.0, 0.6667, 0.0676], ["C", 0.0, 0.1667, 0.0676], ["Si", 0.1667, 0.5, 0.1083], ["Si", 0.3333, 0.8333, 0.1083], ["Si", 0.1667, 1.0, 0.1083], ["Si", 0.3333, 0.3333, 0.1083], ["Si", 0.5, 0.6667, 0.1083], ["Si", 0.5, 0.1667, 0.1083], ["Si", 0.6667, 0.5, 0.1083], ["Si", 0.8333, 0.8333, 0.1083], ["Si", 0.6667, 1.0, 0.1083], ["Si", 0.8333, 0.3333, 0.1083], ["Si", 0.0, 0.6667, 0.1083], ["Si", 0.0, 0.1667, 0.1083], ["C", 0.1667, 0.6667, 0.1219], ["C", 0.3333, 0.0, 0.1219], ["C", 0.1667, 0.1667, 0.1219], ["C", 0.3333, 0.5, 0.1219], ["C", 0.5, 0.8333, 0.1219], ["C", 0.5, 0.3333, 0.1219], ["C", 0.6667, 0.6667, 0.1219], ["C", 0.8333, 0.0, 0.1219], ["C", 0.6667, 0.1667, 0.1219], ["C", 0.8333, 0.5, 0.1219], ["C", 0.0, 0.8333, 0.1219], ["C", 0.0, 0.3333, 0.1219], ["Si", 0.1667, 0.6667, 0.1625], ["Si", 0.3333, 0.0, 0.1625], ["Si", 0.1667, 0.1667, 0.1625], ["Si", 0.3333, 0.5, 0.1625], ["Si", 0.5, 0.8333, 0.1625], ["Si", 0.5, 0.3333, 0.1625], ["Si", 0.6667, 0.6667, 0.1625], ["Si", 0.8333, 0.0, 0.1625], ["Si", 0.6667, 0.1667, 0.1625], ["Si", 0.8333, 0.5, 0.1625], ["Si", 0.0, 0.8333, 0.1625], ["Si", 0.0, 0.3333, 0.1625], ["C", 1.0, 0.5, 0.1759], ["C", 0.1667, 0.8333, 0.1759], ["C", 0.0, 0.0, 0.1759], ["C", 0.1667, 0.3333, 0.1759], ["C", 0.3333, 0.6667, 0.1759], ["C", 0.3333, 0.1667, 0.1759], ["C", 0.5, 0.5, 0.1759], ["C", 0.6667, 0.8333, 0.1759], ["C", 0.5, 1.0, 0.1759], ["C", 0.6667, 0.3333, 0.1759], ["C", 0.8333, 0.6667, 0.1759], ["C", 0.8333, 0.1667, 0.1759], ["Si", 1.0, 0.5, 0.2167], ["Si", 0.1667, 0.8333, 0.2167], ["Si", 0.0, 0.0, 0.2167], ["Si", 0.1667, 0.3333, 0.2167], ["Si", 0.3333, 0.6667, 0.2167], ["Si", 0.3333, 0.1667, 0.2167], ["Si", 0.5, 0.5, 0.2167], ["Si", 0.6667, 0.8333, 0.2167], ["Si", 0.5, 1.0, 0.2167], ["Si", 0.6667, 0.3333, 0.2167], ["Si", 0.8333, 0.6667, 0.2167], ["Si", 0.8333, 0.1667, 0.2167], ["C", 0.1667, 0.6667, 0.2302], ["C", 0.3333, 0.0, 0.2302], ["C", 0.1667, 0.1667, 0.2302], ["C", 0.3333, 0.5, 0.2302], ["C", 0.5, 0.8333, 0.2302], ["C", 0.5, 0.3333, 0.2302], ["C", 0.6667, 0.6667, 0.2302], ["C", 0.8333, 0.0, 0.2302], ["C", 0.6667, 0.1667, 0.2302], ["C", 0.8333, 0.5, 0.2302], ["C", 0.0, 0.8333, 0.2302], ["C", 0.0, 0.3333, 0.2302], ["H", 0.1667, 0.6667, 0.2533], ["H", 0.3333, 0.0, 0.2533], ["H", 0.1667, 0.1667, 0.2533], ["H", 0.3333, 0.5, 0.2533], ["H", 0.5, 0.8333, 0.2533], ["H", 0.5, 0.3333, 0.2533], ["H", 0.6667, 0.6667, 0.2533], ["H", 0.8333, 0.0, 0.2533], ["H", 0.6667, 0.1667, 0.2533], ["H", 0.8333, 0.5, 0.2533], ["H", 0.0, 0.8333, 0.2533], ["H", 0.0, 0.3333, 0.2533], ["Ge", 0.1581, 0.6407, 0.7865], ["Si", 0.1819, 0.5082, 0.8429], ["O", 0.1546, 0.3525, 0.8323], ["N", 0.7256, 0.6871, 0.7316], ["O", 0.4542, 0.4859, 0.6251], ["N", 0.0041, 0.0117, 0.9608], ["O", 0.5249, 0.5109, 0.9654], ["N", 0.512, 0.0124, 0.6259], ["O", 0.172, 0.3045, 0.9646], ["O", 0.6043, 0.4217, 0.9187], ["N", 0.3101, 0.1428, 0.9647], ["Si", 0.171, 0.6676, 0.9469], ["O", 0.0888, 0.4822, 0.7662], ["Si", 0.9591, 0.7519, 0.8011], ["N", 0.6418, 0.9973, 0.683], ["N", 0.341, 0.6951, 0.9599], ["Si", 0.2144, 0.7403, 0.6984], ["O", 0.8334, 0.1563, 0.6256], ["O", 0.6884, 0.1098, 0.8633], ["O", 0.8136, 0.7481, 0.8151], ["O", 0.2288, 0.0396, 0.7508], ["N", 0.6662, 0.8461, 0.9639], ["Ge", 0.7911, 0.0627, 0.8407], ["O", 0.6203, 0.4056, 0.7121], ["O", 0.7004, 0.2245, 0.9194], ["Si", 0.4407, 0.9655, 0.7626], ["O", 0.5687, 0.6496, 0.8674], ["Ge", 0.5933, 0.5692, 0.9308], ["Si", 0.7879, 0.65, 0.6601], ["N", 0.2603, 0.8163, 0.7671], ["Si", 0.1274, 0.2147, 0.813], ["Si", 0.5073, 0.0247, 0.6936], ["Si", 0.1407, 0.8615, 0.7496], ["O", 0.9898, 0.51, 0.6241], ["O", 0.8487, 0.5424, 0.6692], ["Si", 0.0538, 0.321, 0.757], ["O", 0.4409, 0.5047, 0.7203], ["O", 0.0385, 0.4958, 0.8581], ["Ge", 0.2389, 0.0075, 0.8383], ["Si", 0.6696, 0.3385, 0.9006], ["N", 0.3364, 0.9145, 0.8563], ["N", 0.5142, 0.0174, 0.9618], ["O", 0.4531, 0.3054, 0.7601], ["O", 0.709, 0.0672, 0.8082], ["O", 0.8301, 0.4603, 0.8905], ["O", 0.5073, 0.164, 0.6772], ["Ge", 0.3336, 0.1516, 0.78], ["O", 0.8142, 0.9185, 0.7701], ["O", 0.3259, 0.6381, 0.6251], ["O", 0.6521, 0.3256, 0.6247], ["O", 0.0273, 0.7333, 0.8754], ["Si", 0.8541, 0.8302, 0.7463], ["N", 0.1546, 0.3378, 0.6262], ["Ge", 0.3257, 0.994, 0.9488], ["O", 0.1597, 0.8471, 0.6251], ["Si", 0.3124, 0.4882, 0.6387], ["Si", 0.6783, 0.1848, 0.9525], ["O", 0.2705, 0.6476, 0.7168], ["N", 0.9622, 0.0791, 0.8237], ["O", 0.2465, 0.6217, 0.8162], ["Si", 0.9991, 0.5715, 0.8844], ["O", 0.8778, 0.2061, 0.7571], ["O", 0.9575, 0.3627, 0.6698], ["O", 0.811, 0.1692, 0.9657], ["Ge", 0.2814, 0.4926, 0.7097], ["O", 0.1962, 0.0724, 0.8693], ["O", 0.6327, 0.5895, 0.6759], ["N", 0.1405, 0.6503, 0.9107], ["O", 0.7975, 0.6544, 0.6251], ["N", 0.7426, 0.7471, 0.9159], ["N", 0.9795, 0.8023, 0.7659], ["N", 0.0602, 0.881, 0.8265], ["O", 0.0387, 0.5277, 0.9641], ["O", 0.6665, 0.3159, 0.9674], ["O", 0.9987, 0.6232, 0.8021], ["O", 0.6647, 0.8495, 0.626], ["Ge", 0.2104, 0.8288, 0.8888], ["O", 0.1318, 0.3428, 0.7254], ["Ge", 0.518, 0.2536, 0.7309], ["O", 0.0205, 0.0108, 0.6239], ["O", 0.5691, 0.9287, 0.7623], ["Ge", 0.9926, 0.2458, 0.6493], ["Ge", 0.5145, 0.8424, 0.9429], ["O", 0.4483, 0.0778, 0.7874], ["Si", 0.4155, 0.5276, 0.8806], ["N", 0.2662, 0.1683, 0.8139], ["Ge", 0.9864, 0.9776, 0.6876], ["Ge", 0.5073, 0.0302, 0.8797], ["Si", 0.6102, 0.5609, 0.7112], ["Ge", 0.1712, 0.0067, 0.6398], ["O", 0.2966, 0.5649, 0.8689], ["N", 0.1787, 0.8235, 0.9629], ["N", 0.5558, 0.8913, 0.9041], ["Si", 0.173, 0.1653, 0.9494], ["O", 0.9625, 0.1183, 0.6752], ["O", 0.165, 0.0267, 0.6766], ["N", 0.3335, 0.9832, 0.9109], ["O", 0.3792, 0.3681, 0.8721], ["O", 0.1243, 0.6458, 0.6714], ["Si", 0.9765, 0.5154, 0.6587], ["Ge", 0.6658, 0.8121, 0.887], ["Ge", 0.5029, 0.1704, 0.6399], ["O", 0.3508, 0.8851, 0.6866], ["O", 0.9623, 0.9646, 0.724], ["Ge", 0.3423, 0.2054, 0.8889], ["O", 0.2205, 0.1995, 0.9166], ["N", 0.8006, 0.9173, 0.8605], ["Si", 0.9112, 0.9017, 0.8341], ["N", 0.5212, 0.2159, 0.8811], ["O", 0.287, 0.4731, 0.6725], ["N", 0.3375, 0.161, 0.6261], ["O", 0.8331, 0.6976, 0.9652], ["O", 0.891, 0.8154, 0.6696], ["Ge", 0.7529, 0.0376, 0.7735], ["O", 0.1316, 0.2614, 0.7792], ["Ge", 0.8317, 0.8511, 0.9482], ["O", 0.1195, 0.7904, 0.7178], ["O", 0.434, 0.5525, 0.9155], ["N", 0.4943, 0.0757, 0.7296], ["Ge", 0.6368, 0.9744, 0.6462]]}, "structure_after_r2scan": {"lattice_angstrom": [[9.228, 5.328, 0.0], [-9.228, 5.328, 0.0], [0.0, 0.0, 46.484]], "sites_fractional": [["Si", 0.9971, 0.502, 0.5895], ["Si", 0.164, 0.8322, 0.5894], ["Si", 0.0008, 0.9986, 0.5886], ["Si", 0.1602, 0.3296, 0.5888], ["Si", 0.3307, 0.6616, 0.5898], ["Si", 0.334, 0.1667, 0.5888], ["Si", 0.4913, 0.4962, 0.5896], ["Si", 0.6644, 0.8335, 0.59], ["Si", 0.4993, 0.9981, 0.5889], ["Si", 0.665, 0.3326, 0.5895], ["Si", 0.8251, 0.6634, 0.5904], ["Si", 0.8326, 0.1647, 0.5889], ["C", 0.1661, 0.6665, 0.5767], ["C", 0.3321, 0.9984, 0.5756], ["C", 0.1663, 0.1661, 0.5755], ["C", 0.3275, 0.496, 0.575], ["C", 0.497, 0.8304, 0.5764], ["C", 0.4994, 0.3339, 0.5761], ["C", 0.6604, 0.6648, 0.5769], ["C", 0.833, 0.9986, 0.5762], ["C", 0.6669, 0.1663, 0.5758], ["C", 0.83, 0.4996, 0.5764], ["C", 0.995, 0.8289, 0.5761], ["C", 0.9956, 0.3329, 0.5761], ["Si", 0.1669, 0.6669, 0.5357], ["Si", 0.3332, 0.9995, 0.5353], ["Si", 0.1671, 0.1669, 0.5352], ["Si", 0.3322, 0.4991, 0.5351], ["Si", 0.4991, 0.8325, 0.5356], ["Si", 0.4998, 0.3335, 0.5354], ["Si", 0.6653, 0.6664, 0.5358], ["Si", 0.8332, 0.9995, 0.5354], ["Si", 0.6671, 0.1669, 0.5353], ["Si", 0.8325, 0.4998, 0.5356], ["Si", 0.9987, 0.8321, 0.5356], ["Si", 0.9989, 0.3332, 0.5354], ["C", 0.1667, 0.5, 0.522], ["C", 0.3333, 0.8333, 0.522], ["C", 0.1667, 1.0, 0.522], ["C", 0.3333, 0.3333, 0.522], ["C", 0.5, 0.6667, 0.522], ["C", 0.5, 0.1667, 0.522], ["C", 0.6667, 0.5, 0.522], ["C", 0.8333, 0.8333, 0.522], ["C", 0.6667, 1.0, 0.522], ["C", 0.8333, 0.3333, 0.522], ["C", 0.0, 0.6667, 0.522], ["C", 0.0, 0.1667, 0.522], ["Si", 0.1667, 0.5, 0.4812], ["Si", 0.3333, 0.8333, 0.4812], ["Si", 0.1667, 1.0, 0.4812], ["Si", 0.3333, 0.3333, 0.4812], ["Si", 0.5, 0.6667, 0.4812], ["Si", 0.5, 0.1667, 0.4812], ["Si", 0.6667, 0.5, 0.4812], ["Si", 0.8333, 0.8333, 0.4812], ["Si", 0.6667, 1.0, 0.4812], ["Si", 0.8333, 0.3333, 0.4812], ["Si", 0.0, 0.6667, 0.4812], ["Si", 0.0, 0.1667, 0.4812], ["C", 0.1667, 0.6667, 0.4676], ["C", 0.3333, 0.0, 0.4676], ["C", 0.1667, 0.1667, 0.4676], ["C", 0.3333, 0.5, 0.4676], ["C", 0.5, 0.8333, 0.4676], ["C", 0.5, 0.3333, 0.4676], ["C", 0.6667, 0.6667, 0.4676], ["C", 0.8333, 0.0, 0.4676], ["C", 0.6667, 0.1667, 0.4676], ["C", 0.8333, 0.5, 0.4676], ["C", 0.0, 0.8333, 0.4676], ["C", 0.0, 0.3333, 0.4676], ["Si", 0.1667, 0.6667, 0.427], ["Si", 0.3333, 0.0, 0.427], ["Si", 0.1667, 0.1667, 0.427], ["Si", 0.3333, 0.5, 0.427], ["Si", 0.5, 0.8333, 0.427], ["Si", 0.5, 0.3333, 0.427], ["Si", 0.6667, 0.6667, 0.427], ["Si", 0.8333, 0.0, 0.427], ["Si", 0.6667, 0.1667, 0.427], ["Si", 0.8333, 0.5, 0.427], ["Si", 0.0, 0.8333, 0.427], ["Si", 0.0, 0.3333, 0.427], ["C", 1.0, 0.5, 0.4136], ["C", 0.1667, 0.8333, 0.4136], ["C", 0.0, 0.0, 0.4136], ["C", 0.1667, 0.3333, 0.4136], ["C", 0.3333, 0.6667, 0.4136], ["C", 0.3333, 0.1667, 0.4136], ["C", 0.5, 0.5, 0.4136], ["C", 0.6667, 0.8333, 0.4136], ["C", 0.5, 1.0, 0.4136], ["C", 0.6667, 0.3333, 0.4136], ["C", 0.8333, 0.6667, 0.4136], ["C", 0.8333, 0.1667, 0.4136], ["Si", 1.0, 0.5, 0.3729], ["Si", 0.1667, 0.8333, 0.3729], ["Si", 0.0, 0.0, 0.3729], ["Si", 0.1667, 0.3333, 0.3729], ["Si", 0.3333, 0.6667, 0.3729], ["Si", 0.3333, 0.1667, 0.3729], ["Si", 0.5, 0.5, 0.3729], ["Si", 0.6667, 0.8333, 0.3729], ["Si", 0.5, 1.0, 0.3729], ["Si", 0.6667, 0.3333, 0.3729], ["Si", 0.8333, 0.6667, 0.3729], ["Si", 0.8333, 0.1667, 0.3729], ["C", 0.1667, 0.6667, 0.3593], ["C", 0.3333, 0.0, 0.3593], ["C", 0.1667, 0.1667, 0.3593], ["C", 0.3333, 0.5, 0.3593], ["C", 0.5, 0.8333, 0.3593], ["C", 0.5, 0.3333, 0.3593], ["C", 0.6667, 0.6667, 0.3593], ["C", 0.8333, 0.0, 0.3593], ["C", 0.6667, 0.1667, 0.3593], ["C", 0.8333, 0.5, 0.3593], ["C", 0.0, 0.8333, 0.3593], ["C", 0.0, 0.3333, 0.3593], ["H", 0.1667, 0.6667, 0.3363], ["H", 0.3333, 0.0, 0.3363], ["H", 0.1667, 0.1667, 0.3363], ["H", 0.3333, 0.5, 0.3363], ["H", 0.5, 0.8333, 0.3363], ["H", 0.5, 0.3333, 0.3363], ["H", 0.6667, 0.6667, 0.3363], ["H", 0.8333, 0.0, 0.3363], ["H", 0.6667, 0.1667, 0.3363], ["H", 0.8333, 0.5, 0.3363], ["H", 0.0, 0.8333, 0.3363], ["H", 0.0, 0.3333, 0.3363], ["Si", 0.0082, 0.5043, 0.9991], ["Si", 0.1682, 0.8299, 0.0002], ["Si", 0.003, 0.0019, 0.9995], ["Si", 0.1701, 0.3307, 0.9992], ["Si", 0.3387, 0.671, 0.9977], ["Si", 0.3333, 0.1656, 0.0013], ["Si", 0.5082, 0.5035, 0.9996], ["Si", 0.667, 0.8358, 0.0006], ["Si", 0.504, 0.0022, 0.001], ["Si", 0.668, 0.3333, 0.0019], ["Si", 0.8356, 0.6726, 0.0002], ["Si", 0.8346, 0.1672, 0.0012], ["C", 0.1714, 0.6667, 0.0139], ["C", 0.3361, 0.9994, 0.0137], ["C", 0.1676, 0.1666, 0.0145], ["C", 0.337, 0.5019, 0.0113], ["C", 0.5012, 0.8347, 0.0134], ["C", 0.5014, 0.3342, 0.0138], ["C", 0.6692, 0.67, 0.0143], ["C", 0.8362, 0.0011, 0.0136], ["C", 0.6686, 0.1668, 0.0152], ["C", 0.8377, 0.5035, 0.0121], ["C", 0.0041, 0.8358, 0.0134], ["C", 0.0037, 0.3348, 0.0124], ["Si", 0.1678, 0.6665, 0.0541], ["Si", 0.3338, 0.9996, 0.0543], ["Si", 0.1662, 0.1662, 0.0545], ["Si", 0.3337, 0.5006, 0.0532], ["Si", 0.4996, 0.8331, 0.0541], ["Si", 0.4998, 0.3335, 0.0543], ["Si", 0.667, 0.6672, 0.0543], ["Si", 0.8341, 0.9999, 0.0542], ["Si", 0.6664, 0.166, 0.055], ["Si", 0.8346, 0.5011, 0.0537], ["Si", 0.0008, 0.834, 0.054], ["Si", 0.001, 0.3338, 0.0537], ["C", 0.1667, 0.5, 0.0676], ["C", 0.3333, 0.8333, 0.0676], ["C", 0.1667, 1.0, 0.0676], ["C", 0.3333, 0.3333, 0.0676], ["C", 0.5, 0.6667, 0.0676], ["C", 0.5, 0.1667, 0.0676], ["C", 0.6667, 0.5, 0.0676], ["C", 0.8333, 0.8333, 0.0676], ["C", 0.6667, 1.0, 0.0676], ["C", 0.8333, 0.3333, 0.0676], ["C", 0.0, 0.6667, 0.0676], ["C", 0.0, 0.1667, 0.0676], ["Si", 0.1667, 0.5, 0.1083], ["Si", 0.3333, 0.8333, 0.1083], ["Si", 0.1667, 1.0, 0.1083], ["Si", 0.3333, 0.3333, 0.1083], ["Si", 0.5, 0.6667, 0.1083], ["Si", 0.5, 0.1667, 0.1083], ["Si", 0.6667, 0.5, 0.1083], ["Si", 0.8333, 0.8333, 0.1083], ["Si", 0.6667, 1.0, 0.1083], ["Si", 0.8333, 0.3333, 0.1083], ["Si", 0.0, 0.6667, 0.1083], ["Si", 0.0, 0.1667, 0.1083], ["C", 0.1667, 0.6667, 0.1219], ["C", 0.3333, 0.0, 0.1219], ["C", 0.1667, 0.1667, 0.1219], ["C", 0.3333, 0.5, 0.1219], ["C", 0.5, 0.8333, 0.1219], ["C", 0.5, 0.3333, 0.1219], ["C", 0.6667, 0.6667, 0.1219], ["C", 0.8333, 0.0, 0.1219], ["C", 0.6667, 0.1667, 0.1219], ["C", 0.8333, 0.5, 0.1219], ["C", 0.0, 0.8333, 0.1219], ["C", 0.0, 0.3333, 0.1219], ["Si", 0.1667, 0.6667, 0.1625], ["Si", 0.3333, 0.0, 0.1625], ["Si", 0.1667, 0.1667, 0.1625], ["Si", 0.3333, 0.5, 0.1625], ["Si", 0.5, 0.8333, 0.1625], ["Si", 0.5, 0.3333, 0.1625], ["Si", 0.6667, 0.6667, 0.1625], ["Si", 0.8333, 0.0, 0.1625], ["Si", 0.6667, 0.1667, 0.1625], ["Si", 0.8333, 0.5, 0.1625], ["Si", 0.0, 0.8333, 0.1625], ["Si", 0.0, 0.3333, 0.1625], ["C", 1.0, 0.5, 0.1759], ["C", 0.1667, 0.8333, 0.1759], ["C", 0.0, 0.0, 0.1759], ["C", 0.1667, 0.3333, 0.1759], ["C", 0.3333, 0.6667, 0.1759], ["C", 0.3333, 0.1667, 0.1759], ["C", 0.5, 0.5, 0.1759], ["C", 0.6667, 0.8333, 0.1759], ["C", 0.5, 1.0, 0.1759], ["C", 0.6667, 0.3333, 0.1759], ["C", 0.8333, 0.6667, 0.1759], ["C", 0.8333, 0.1667, 0.1759], ["Si", 1.0, 0.5, 0.2167], ["Si", 0.1667, 0.8333, 0.2167], ["Si", 0.0, 0.0, 0.2167], ["Si", 0.1667, 0.3333, 0.2167], ["Si", 0.3333, 0.6667, 0.2167], ["Si", 0.3333, 0.1667, 0.2167], ["Si", 0.5, 0.5, 0.2167], ["Si", 0.6667, 0.8333, 0.2167], ["Si", 0.5, 1.0, 0.2167], ["Si", 0.6667, 0.3333, 0.2167], ["Si", 0.8333, 0.6667, 0.2167], ["Si", 0.8333, 0.1667, 0.2167], ["C", 0.1667, 0.6667, 0.2302], ["C", 0.3333, 0.0, 0.2302], ["C", 0.1667, 0.1667, 0.2302], ["C", 0.3333, 0.5, 0.2302], ["C", 0.5, 0.8333, 0.2302], ["C", 0.5, 0.3333, 0.2302], ["C", 0.6667, 0.6667, 0.2302], ["C", 0.8333, 0.0, 0.2302], ["C", 0.6667, 0.1667, 0.2302], ["C", 0.8333, 0.5, 0.2302], ["C", 0.0, 0.8333, 0.2302], ["C", 0.0, 0.3333, 0.2302], ["H", 0.1667, 0.6667, 0.2533], ["H", 0.3333, 0.0, 0.2533], ["H", 0.1667, 0.1667, 0.2533], ["H", 0.3333, 0.5, 0.2533], ["H", 0.5, 0.8333, 0.2533], ["H", 0.5, 0.3333, 0.2533], ["H", 0.6667, 0.6667, 0.2533], ["H", 0.8333, 0.0, 0.2533], ["H", 0.6667, 0.1667, 0.2533], ["H", 0.8333, 0.5, 0.2533], ["H", 0.0, 0.8333, 0.2533], ["H", 0.0, 0.3333, 0.2533], ["Ge", 0.1743, 0.6289, 0.7861], ["Si", 0.1925, 0.4967, 0.8428], ["O", 0.1574, 0.3396, 0.8312], ["N", 0.7397, 0.6864, 0.7291], ["O", 0.4573, 0.4835, 0.6245], ["N", 0.003, 0.0087, 0.961], ["O", 0.5322, 0.5062, 0.9654], ["N", 0.5165, 0.012, 0.6259], ["O", 0.1698, 0.3018, 0.9645], ["O", 0.62, 0.4178, 0.9186], ["N", 0.3073, 0.1421, 0.9649], ["Si", 0.1733, 0.6657, 0.9471], ["O", 0.104, 0.4679, 0.7665], ["Si", 0.973, 0.7387, 0.8], ["N", 0.6652, 0.0103, 0.6817], ["N", 0.3434, 0.694, 0.9596], ["Si", 0.2332, 0.7318, 0.6983], ["O", 0.8381, 0.1536, 0.6256], ["O", 0.7062, 0.1033, 0.8613], ["O", 0.8265, 0.7313, 0.8142], ["O", 0.2413, 0.0272, 0.7508], ["N", 0.6676, 0.8443, 0.9635], ["Ge", 0.8062, 0.0501, 0.839], ["O", 0.644, 0.4025, 0.7133], ["O", 0.7192, 0.2259, 0.9198], ["Si", 0.4543, 0.9559, 0.7623], ["O", 0.5742, 0.6295, 0.868], ["Ge", 0.6008, 0.5606, 0.9307], ["Si", 0.7938, 0.6527, 0.6598], ["N", 0.2747, 0.805, 0.7667], ["Si", 0.1389, 0.2025, 0.8127], ["Si", 0.5234, 0.0221, 0.6937], ["Si", 0.1547, 0.8494, 0.7492], ["O", 0.9947, 0.5123, 0.624], ["O", 0.8751, 0.5651, 0.6696], ["Si", 0.0687, 0.3078, 0.7564], ["O", 0.4532, 0.4878, 0.7199], ["O", 0.0536, 0.4944, 0.8578], ["Ge", 0.249, 0.0009, 0.8376], ["Si", 0.6808, 0.3318, 0.9], ["N", 0.3475, 0.9112, 0.857], ["N", 0.5142, 0.0153, 0.9607], ["O", 0.464, 0.2956, 0.7597], ["O", 0.7273, 0.0614, 0.8067], ["O", 0.8403, 0.4538, 0.8889], ["O", 0.5071, 0.1558, 0.6778], ["Ge", 0.3462, 0.1413, 0.7796], ["O", 0.8274, 0.9058, 0.7702], ["O", 0.3309, 0.6371, 0.6248], ["O", 0.6527, 0.3232, 0.625], ["O", 0.0345, 0.729, 0.8741], ["Si", 0.8685, 0.8218, 0.7456], ["N", 0.1579, 0.3397, 0.6262], ["Ge", 0.3211, 0.9934, 0.9491], ["O", 0.16, 0.8429, 0.6247], ["Si", 0.3176, 0.4875, 0.6385], ["Si", 0.6808, 0.1818, 0.9524], ["O", 0.2841, 0.6363, 0.7173], ["N", 0.9757, 0.0644, 0.8238], ["O", 0.2623, 0.6122, 0.8164], ["Si", 0.0094, 0.5689, 0.8835], ["O", 0.8931, 0.1933, 0.7556], ["O", 0.9579, 0.3624, 0.6693], ["O", 0.8117, 0.1659, 0.9662], ["Ge", 0.2963, 0.4827, 0.7098], ["O", 0.1967, 0.0606, 0.868], ["O", 0.6368, 0.5729, 0.6751], ["N", 0.148, 0.6543, 0.9107], ["O", 0.8002, 0.6523, 0.6248], ["N", 0.7455, 0.7414, 0.9161], ["N", 0.9907, 0.7866, 0.7645], ["N", 0.0733, 0.8703, 0.8249], ["O", 0.0407, 0.5258, 0.9641], ["O", 0.6648, 0.3101, 0.9673], ["O", 0.0132, 0.6106, 0.801], ["O", 0.667, 0.8484, 0.6253], ["Ge", 0.2149, 0.8313, 0.8889], ["O", 0.148, 0.3313, 0.7251], ["Ge", 0.5324, 0.2471, 0.7306], ["O", 0.0239, 0.0103, 0.6236], ["O", 0.5831, 0.9192, 0.7615], ["Ge", 0.9982, 0.2471, 0.6496], ["Ge", 0.5174, 0.8391, 0.9423], ["O", 0.4603, 0.0667, 0.7873], ["Si", 0.4214, 0.5049, 0.8813], ["N", 0.2798, 0.1593, 0.8134], ["Ge", 0.9888, 0.9741, 0.6875], ["Ge", 0.5287, 0.0253, 0.8766], ["Si", 0.6238, 0.5515, 0.7107], ["Ge", 0.1723, 0.0021, 0.6394], ["O", 0.303, 0.5416, 0.8691], ["N", 0.1806, 0.8203, 0.9632], ["N", 0.561, 0.885, 0.9029], ["Si", 0.1692, 0.1623, 0.9491], ["O", 0.9866, 0.1285, 0.6758], ["O", 0.1617, 0.0051, 0.6763], ["N", 0.3078, 0.9911, 0.9115], ["O", 0.3905, 0.346, 0.8744], ["O", 0.1449, 0.6404, 0.6708], ["Si", 0.9899, 0.5208, 0.6586], ["Ge", 0.6686, 0.7975, 0.8858], ["Ge", 0.5046, 0.167, 0.6404], ["O", 0.3739, 0.8739, 0.687], ["O", 0.9768, 0.9606, 0.724], ["Ge", 0.3389, 0.1751, 0.8913], ["O", 0.2106, 0.1898, 0.916], ["N", 0.803, 0.8983, 0.8587], ["Si", 0.921, 0.8847, 0.8332], ["N", 0.5308, 0.2001, 0.8823], ["O", 0.2991, 0.471, 0.6724], ["N", 0.3391, 0.1568, 0.6264], ["O", 0.835, 0.6964, 0.9654], ["O", 0.8731, 0.8217, 0.6681], ["Ge", 0.7674, 0.0267, 0.7722], ["O", 0.1432, 0.245, 0.7786], ["Ge", 0.8328, 0.8482, 0.9481], ["O", 0.1379, 0.7831, 0.717], ["O", 0.4396, 0.5398, 0.9159], ["N", 0.5102, 0.0695, 0.7296], ["Ge", 0.6491, 0.9799, 0.6451]]}, "definitions": "The barrier for holes is the channel's valence edge less the insulator's, and that for electrons is the insulator's conduction edge less the channel's. By our own rule, the glass's valence edge passes over one filled level for every 20 anions, which in oxides usually puts it 0.2 to 0.7 eV under the highest, and with nitrogen can put it further. Its conduction edge passes over up to as many empty levels that are spread over fewer than ten atoms.", "run_times": ["r²SCAN and HSE06 on the channel's crystal (8 atoms): 8 s on 16 vCPUs (Intel Xeon).", "melt, quench and vibrations of the glass with PET-MAD, 6 runs (115 atoms): 1,892 to 2,692 s each on 4 vCPUs (AMD EPYC).", "r²SCAN relaxation of the glass in the DFT code, 4 runs (115 atoms): 152 to 1,312 s each on 16 vCPUs (AMD EPYC, Intel Xeon).", "levels of the glass in the DFT code, once with HSE06 and twice with dielectric-dependent PBE0, 4 runs (115 atoms): 278 to 734 s each on 16 vCPUs (AMD EPYC, Intel Xeon).", "r²SCAN relaxation of the glass in the DFT code, with no result, 2 runs: 545 to 793 s each on 16 vCPUs (AMD EPYC, Intel Xeon).", "melt and quench of the insulator on the channel with PET-MAD, 10 runs (288 atoms): 739 to 2,581 s each on 16 vCPUs (AMD EPYC, Intel Xeon).", "r²SCAN relaxation of the stack in the DFT code, 10 runs (384 atoms): 263 to 826 s each on 16 vCPUs (AMD EPYC, Intel Xeon)."]}